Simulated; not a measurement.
{"formula": "Y5Mg4Ru4", "space_group": "I4/m", "property": "Bader charges", "method": {"name": "r²SCAN, with Bader's analysis of the density", "program": "our DFT code", "known_error": "In our tests on over 100 crystals, our DFT code's and VASP's mean charges of an element differed by 0.01 e in the median, and by about 0.3 e at most, in perchlorates, where our DFT code's match a calculation with all the electrons."}, "notes": ["Sites are numbered by element in the order of the structure's list, and are given only where an element's atoms differ by 0.05 e or more.", "A Bader charge is not an oxidation state: in a salt it's usually smaller, and in an alloy it also counts how the atoms share the space.", "Our own script averages the atoms' charges, and gives any maximum of the density on a bond between two like atoms of a non-metal or metalloid to those atoms.", "Electrons between the atoms, as in an electride, count as an atom's unless the density has a maximum there."], "values": {"mean_charges_e": {"Y": 1.42, "Mg": 1.34, "Ru": -3.11}, "charges_of_unlike_sites_e": {"Y1": 1.22, "Y2": 1.47}, "mean_basin_volumes_Å3": {"Y": 17.3, "Mg": 8.0, "Ru": 39.7}}, "structure": {"cell": {"a": 11.552, "c": 4.152}, "sites": [["Y", "2a", 0, 0, 0], ["Y", "8h", 0.2952, 0.3695, 0], ["Mg", "8h", 0.1107, 0.5834, 0], ["Ru", "8h", 0.0578, 0.2374, 0]], "relaxed_in": "r²SCAN", "starting_structure": "a calculated one from the Alexandria database"}, "ground_state": {"method": "r²SCAN", "program": "our DFT code", "energy_above_hull_meV_per_atom": 45, "magnetic_order": "none"}, "run_times": {"this_property": ["Our DFT code, r²SCAN single point with Bader charges (13 atoms, 324 k-points): 13 s on 16 vCPUs (AMD EPYC)."]}}